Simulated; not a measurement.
{"formula": "Ce4UN5", "space_group": "I4/mmm", "property": "magnetic ground state among collinear orders", "method": {"name": "r²SCAN", "program": "dft", "known_error": "On compounds of Ce, Yb and the actinides in our tests, it told rightly whether a magnet has a net moment or is an antiferromagnet in 29 of 41, and gave moments to 30 of 43 that have no magnetic order. Its competing phases and elements may have used any of our builds. Put on one zero, their energies agreed within 0.13 meV per atom in nine of ten, but about one magnetic run in fifty ended in another state."}, "notes": ["The moments are spins alone, and a site's is that within a sphere whose radius is about 0.4 of its atom's shortest bond.", "A label such as Ce1 counts that element's sites, in the structure's order.", "The values with spin–orbit coupling rest on a further run, with no atom moved and the spins started along c. All the others leave it out. A small change in an actinide's spin doesn't show that the coupling matters little.", "The polarisation is averaged over about 0.1 eV.", "r²SCAN leaves the 4f electron of trivalent Ce at the Fermi level, which can make an insulator a metal. A partly filled 4f shell has several states in r²SCAN, and a calculation can end in one that is up to 0.1 eV per atom above the lowest.", "A partly filled 5f shell has several states in r²SCAN, and a calculation can end in one that is up to 0.1 eV per atom above the lowest, with another gap and another ranking of the magnetic orders. In our tests, r²SCAN's volumes for metals with moments on uranium ran from 4% too small to 7% too large. In our tests against measurement, r²SCAN bound U₂N₃ too strongly, by 0.12 to 0.15 eV per atom, though it had UN's formation energy right.", "The moments on uranium are the spins alone, without the orbital moment, which opposes the spin and is usually as large or larger. The real moments on uranium, and their order, may be quite different, and in many such metals they vanish.", "DFT can miss strong correlation in the 5f bands of uranium, so the real states at the Fermi level may be quite different.", "r²SCAN can give a metal moments that are too large, or that the real one lacks, and can choose the wrong order.", "The moment on Ce is the spin alone, without the orbital moment, which opposes the spin and is usually larger."], "caution": "Some of these results are doubtful; see the notes after them.", "structure": {"cell": {"a": 3.569, "c": 25.109}, "sites": [["Ce", "4e", 0, 0, 0.1997], ["Ce", "4e", 0, 0, 0.4012], ["U", "2a", 0, 0, 0], ["N", "2b", 0, 0, 0.5], ["N", "4e", 0, 0, 0.0936], ["N", "4e", 0, 0, 0.2994]], "relaxed_in": "r²SCAN", "starting_structure": "a calculated one, made by putting other elements into a structure from the Materials Project or the Crystallography Open Database and relaxing it with the learned potential PET-OMat"}, "values": {"magnetic_order": "ferrimagnetic", "kind_of_order_is_decided_in_this_method": false, "net_moment_μB_per_formula_unit": 0.6, "magnetisation_T": 0.044, "site_moments_μB": {"Ce1": 0.58, "Ce2": 0.5, "U": -1.51, "N1": 0.1, "N3": -0.05}, "spin_polarisation_at_fermi_level_percent": 42, "with_spin_orbit": {"sizes_of_spin_moments_μB": {"Ce": 0.52, "U": 1.36}, "net_spin_moment_μB_per_formula_unit": 0.74}, "without_it_on_the_same_k_points": {"sizes_of_spin_moments_μB": {"Ce": 0.55, "U": 1.5}, "net_spin_moment_μB_per_formula_unit": 0.67}, "list_of_orders": [{"order": "spins opposed in none of the U–U pairs at 3.58 Å, none at 5.06 Å, all of the Ce1–Ce2 pairs at 3.56 Å, none of the Ce1–Ce1 pairs at 3.58 Å and none of the Ce2–U pairs at 3.56 Å", "energy_meV_per_magnetic_atom": -4.9}, {"order": "spins opposed in none of the U–U pairs at 3.58 Å, none at 5.06 Å, all of the Ce1–Ce2 pairs at 3.56 Å, half of the Ce1–Ce1 pairs at 3.58 Å and none of the Ce2–U pairs at 3.56 Å", "energy_meV_per_magnetic_atom": -3.1}, {"order": "the ground state's order (spins opposed in none of the U–U pairs at 3.58 Å, none at 5.06 Å, none of the Ce1–Ce2 pairs at 3.56 Å, none of the Ce1–Ce1 pairs at 3.58 Å and all of the Ce2–U pairs at 3.56 Å)", "energy_meV_per_magnetic_atom": -2.3}, {"order": "spins opposed in none of the U–U pairs at 3.58 Å, none at 5.06 Å, all of the Ce1–Ce2 pairs at 3.56 Å, none of the Ce1–Ce1 pairs at 3.58 Å and all of the Ce2–U pairs at 3.56 Å", "energy_meV_per_magnetic_atom": 0}, {"order": "spins opposed in half of the U–U pairs at 3.58 Å, all at 5.06 Å, half of the Ce1–Ce2 pairs at 3.56 Å, half of the Ce1–Ce1 pairs at 3.58 Å and half of the Ce2–U pairs at 3.56 Å", "energy_meV_per_magnetic_atom": 1.9}]}, "ground_state": {"method": "r²SCAN", "program": "dft", "energy_above_hull_meV_per_atom": 34}, "notes_on_the_results": {"notes": ["By their coarse meshes of k-points, the list's energies can be several meV off.", "The magnetic order is undecided, since the lowest states are too close to rank with confidence. One of them has opposed spins and no net moment, and the values are for another. Spins are opposed in all of the Ce2–U pairs at 3.54 Å and in none of the Ce1–Ce1 pairs at 3.57 Å. The pairs of U spins that N bridges at over 140° are U–N–U at 5.05 Å (180°).", "This is the lowest state found from 24 collinear starts. The list's distances and energies, per Ce or U atom, are from rougher runs with fewer k-points, on the structure relaxed from parallel spins. With the two compared states relaxed and with the full k-points, this state lies 5.3 meV per Ce or U atom below parallel spins. The order that is lowest in the list has no final run to set against this one, so the pattern of the opposed spins is in doubt. The list leaves out further states, from −2.2 up."]}}